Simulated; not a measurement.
{"formula": "Sc2AlVO6", "space_group": "R3", "property": "phonon spectrum", "method": {"name": "harmonic phonons by finite displacements in r²SCAN+U", "program": "The DFT code for the forces and phonopy 4.13 for the interpolation, with our own scripts for the force constants and sums", "known_error": "In our tests of r²SCAN on magnetic insulators, mostly with a U, the highest optical frequency at Γ, without any longitudinal shift, was typically 1% from the measured one and at worst 35% (17 crystals), and the entropy, which lacks the spins' part, up to 22% too low (4)."}, "notes": ["The force constants are from frozen waves at 8 distinct wavevectors, on a superlattice that is at least 10 Å across.", "Its magnetic state has less symmetry than its space group, as has any distortion that comes with it, which can split modes, and where it makes two kinds of one named point, the softer is listed.", "The LO–TO splitting is from Born charges and ε∞ found by perturbation theory with PBEsol+U, on the crystal as relaxed in PBEsol+U, with a U of 2.4 eV on V, so the longitudinal modes and the highest frequency are less sure than the rest.", "The optical frequencies at Γ are without the shift of the longitudinal modes.", "The sums over the modes are given whether or not the crystal survives to each temperature, and leave out anharmonicity, thermal expansion and the spins' part.", "An instability between the calculated wavevectors could be missed, as could a weak one to a uniform strain.", "The Debye temperature is that of a Debye spectrum with the same mean frequency, and can lie far from the usual one, which rests on the sound waves.", "The dispersion's lines are in the reciprocal axes of the conventional cell, and run from Γ up to the wave that doubles the primitive cell. A point with * is interpolated, which is least sure for the lowest branches, and can make a real mode imaginary. At ζ = 0 the longitudinal modes have their shift for that direction. The moments make some equivalent directions unlike. Each line is only one of those, and its indices don't say which.", "Wavevectors q are in the reciprocal axes of the conventional cell.", "The remaining notes are on the crystal's structure and ground state.", "In our tests on oxides, the gap in r²SCAN with a U missed measured ones by 0.5 eV on average, and was about as often too wide as too narrow.", "r²SCAN+U can choose the wrong magnetic order, or give one to a crystal that really has none."], "structure": {"cell": {"a": 5.133, "c": 13.593}, "sites": [["Sc", "3a", 0, 0, 0], ["Sc", "3a", 0, 0, 0.499], ["Al", "3a", 0, 0, 0.2116], ["V", "3a", 0, 0, 0.7123], ["O", "9b", 0.048, 0.3415, 0.2792], ["O", "9b", 0.0566, 0.695, 0.7834]], "relaxed_in": "r²SCAN+U (U = 1 eV on V)", "starting_structure": "a calculated one from the Alexandria database"}, "values": {"has_imaginary_modes": false, "highest_frequency_cm-1": 739, "optical_frequencies_at_gamma_cm-1": [229, 232, 235, 279, 281, 281, 305, 305, 342, 342, 351, 356, 356, 418, 433, 433, 453, 467, 483, 483, 530, 530, 551, 606, 606, 619, 694], "highest_longitudinal_frequency_at_gamma_cm-1": 739, "frequencies_at_zone_boundary_cm-1": {"q = (0, 0, 3/2)": [121, 124, 162, 162, 193, 215, 292, 293, 301, 319, 319, 329, 367, 368, 380, 380, 402, 428, 428, 446, 476, 476, 545, 545, 578, 579, 579, 606, 712, 725], "q = (1/2, 0, 1/2)": [137, 153, 161, 168, 201, 226, 284, 296, 301, 308, 328, 342, 355, 358, 370, 389, 408, 421, 432, 443, 456, 484, 496, 521, 543, 562, 632, 660, 712, 720], "q = (0, 1/2, 1)": [143, 164, 184, 188, 202, 241, 262, 264, 285, 299, 307, 320, 341, 351, 377, 387, 412, 420, 454, 462, 472, 499, 523, 530, 550, 581, 629, 650, 679, 704]}, "dispersion_cm-1": {"(ζ, 0, 0)": {"ζ = 0": [0, 0, 0, 229, 234, 248, 279, 281, 296, 305, 314, 342, 344, 351, 356, 389, 418, 433, 445, 453, 467, 483, 526, 530, 551, 606, 606, 619, 694, 738], "ζ = 3/4*": [115, 139, 183, 191, 202, 215, 266, 285, 300, 306, 323, 340, 348, 359, 372, 382, 409, 422, 438, 461, 483, 493, 513, 532, 546, 573, 613, 639, 706, 714], "ζ = 3/2": [143, 164, 184, 188, 202, 241, 262, 264, 285, 299, 307, 320, 341, 351, 377, 387, 412, 420, 454, 462, 472, 499, 523, 530, 550, 581, 629, 650, 679, 704]}, "(ζ, ζ, 0)": {"ζ = 0": [0, 0, 0, 229, 234, 248, 279, 281, 296, 305, 314, 342, 344, 351, 356, 389, 418, 433, 445, 453, 467, 483, 526, 530, 551, 606, 606, 619, 694, 738], "ζ = 1/3*": [150, 159, 168, 180, 196, 217, 263, 282, 296, 304, 326, 342, 356, 372, 380, 389, 413, 423, 439, 446, 450, 480, 507, 514, 554, 570, 638, 660, 699, 708], "ζ = 1/2": [143, 164, 184, 188, 202, 241, 262, 264, 285, 299, 307, 320, 341, 351, 377, 387, 412, 420, 454, 462, 472, 499, 523, 530, 550, 581, 629, 650, 679, 704]}, "(0, 0, ζ)": {"ζ = 0": [0, 0, 0, 229, 232, 235, 281, 281, 305, 305, 308, 342, 342, 356, 356, 404, 418, 433, 433, 455, 483, 483, 530, 530, 537, 606, 606, 619, 693, 715], "ζ = 3/4*": [71, 73, 145, 199, 214, 218, 261, 294, 307, 316, 319, 335, 353, 366, 368, 386, 407, 425, 440, 459, 466, 490, 530, 538, 557, 595, 596, 613, 704, 720], "ζ = 3/2": [121, 124, 162, 162, 193, 215, 292, 293, 301, 319, 319, 329, 367, 368, 380, 380, 402, 428, 428, 446, 476, 476, 545, 545, 578, 579, 579, 606, 712, 725]}}, "density_of_states": {"bin_width_cm-1": 40, "percent_of_modes": [0, 1, 2, 4, 8, 6, 5, 11, 9, 9, 8, 8, 7, 6, 4, 4, 3, 6, 1]}, "mean_frequency_cm-1": 395, "mean_frequency_by_element_cm-1": {"Sc": 279, "Al": 393, "V": 303, "O": 449}, "debye_temperature_of_the_mean_frequency_K": 758, "widest_gap_cm-1": 16, "branch_groups": [{"branches": 28, "range_cm-1": [0, 662], "kinetic_energy_percent": {"O": 58, "Sc": 21, "V": 10, "Al": 10}}, {"branches": 2, "range_cm-1": [678, 739], "kinetic_energy_percent": {"O": 82}}], "zero_point_energy_meV_per_atom": 73.5, "vibrational_free_energy_meV_per_atom": {"50 K": 73, "100 K": 73, "200 K": 67, "298 K": 55, "600 K": -17, "1000 K": -168}, "vibrational_entropy_J_per_K_mol_atoms": {"50 K": 0.4, "100 K": 2.3, "200 K": 8.7, "298 K": 15.1, "600 K": 29.8, "1000 K": 41.9}, "isochoric_heat_capacity_J_per_K_mol_atoms": {"50 K": 1.1, "100 K": 5.2, "200 K": 13.7, "298 K": 18.3, "600 K": 22.9, "1000 K": 24.2}, "isochoric_specific_heat_at_298_K_J_per_g_K": 0.694, "mean_on_site_force_constant_N_per_m": {"Sc": 252, "Al": 274, "V": 325, "O": 212}, "rms_displacement_along_one_axis_at_298_K_Å": {"Sc": 0.066, "Al": 0.063, "V": 0.059, "O": 0.072}, "rms_displacement_along_one_axis_at_0_K_Å": {"Sc": 0.041, "Al": 0.044, "V": 0.037, "O": 0.053}, "rms_displacement_by_axis_at_298_K_Å": {"Sc": {"c": 0.07, "perpendicular to c": 0.064}, "Al": {"c": 0.065, "perpendicular to c": 0.062}, "V": {"c": 0.062, "perpendicular to c": 0.058}, "O": {"c": 0.076, "perpendicular to c": 0.07}}}, "ground_state": {"method": "r²SCAN+U", "program": "dft", "energy_above_hull_meV_per_atom": 51, "magnetic_order": "antiferromagnetic"}, "notes_on_the_results": {"notes": ["The zone's boundary is listed only where a wave doubles the cell. The softest mode there has 47% of its kinetic energy on Sc, 42% on O and 11% on Al, and moves the atoms mostly perpendicular to c.", "The forces are those of its calculated antiferromagnetic order at 0 K."]}, "run_times": {"this_property": ["r²SCAN+U single point, 280 runs (spin-polarised): from 14 s (20 atoms, 108 k-points) to 71 s (40 atoms, 54 k-points) on 16 vCPUs (AMD EPYC), summing to 3.2 h.", "PBEsol+U single point, 4 runs (20 atoms, spin-polarised): from 10 s (24 k-points, light settings) to 33 s (60 k-points) on 4 vCPUs (AMD EPYC), summing to 78 s.", "PBEsol+U single point (20 atoms, 192 k-points, spin-polarised): 34 s on 16 vCPUs (AMD EPYC).", "PBEsol+U search for the lowest filling of the orbitals, 2 runs (20 atoms, 18 k-points, spin-polarised, light settings): 14 to 61 s each on 4 vCPUs (AMD EPYC).", "PBEsol+U relaxation (20 atoms, 60 k-points, spin-polarised, 6 steps): 18 s on 16 vCPUs (AMD EPYC).", "PBEsol+U single point with band energies, 2 runs (20 atoms, 192 k-points, spin-polarised): 36 s (bands at 22 k-points) and 44 s (bands at 133 k-points) on 16 vCPUs (AMD EPYC).", "PBEsol+U DFPT permittivity and Born charges with their ground state (20 atoms, 80 k-points, further k-points of its own for the field's response, spin-polarised): 1.7 min on 16 vCPUs (AMD EPYC).", "phonopy, phonon spectrum and thermal properties from given force constants (10 atoms): 5 s on 4 vCPUs (AMD EPYC).", "phonopy, phonon density of states from given force constants (10 atoms): 3 s on 4 vCPUs (AMD EPYC).", "phonopy, phonon dispersion from given force constants (10 atoms): 1 s on 4 vCPUs (AMD EPYC).", "Together these used 53 vCPU-hours."]}}